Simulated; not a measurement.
{"material": "amorphous Hf₅₀Zr₂₇Al₁₃Nb₁₀ oxide", "nominal_atomic_percent": {"Al": 4.36, "Hf": 16.75, "Nb": 3.35, "O": 66.5, "Zr": 9.05}, "how_its_cells_were_made": "The learned potential PET-MAD-S 1.6 cooled 6 melts of about 101 atoms (starting temperature 4300 to 4500 K) at 94 to 99 K/ps, with its pressure corrected to DFT's, to 45% of their starting temperature, and then to 300 K in a few ps. VASP, in r²SCAN+rVV10 without spin, then relaxed each glass's atoms and volume at 0 K. Springs kept the hot anions from pairing. So fast a quench leaves more disorder than a real glass has, and the composition may really crystallise or unmix.", "cells": 6, "density": {"method": "The volume that VASP's r²SCAN+rVV10 gave after the learned potential's quench.", "known_error": "It was 4% from the measured density (root mean square) in 45 oxide glasses and dense films.", "g_per_cm3": 7.18}, "thermal_conductivity": {"method": "Calculated by the harmonic theory of Allen and Feldman, in r²SCAN+rVV10 without spin, by our plane-wave PAW DFT code. That relaxed each cell's atoms again at its volume, to 0.003 eV/Å, and found its force constants by perturbation theory, at 500 eV and Γ. They were interpolated to 4×4×4 wavevectors, with the long-ranged forces of the Born charges. A mode's diffusivity sums its couplings to the others by the heat flux, and we gave that sum's delta function a Gaussian's standard deviation of 1.1 to 1.2 meV, which is four spacings of the lower half of the modes. The modes have Bose–Einstein statistics, and the structure is frozen at every temperature. Anharmonicity, the long free paths of sound waves, any electrons' heat and a film's interfaces are left out.", "known_error": "It usually reads low, and it failed its check on films. For about 55 bulk oxide glasses at room temperature, it gave a median 0.8 of the measured value, and 0.65 to 1.1 for eight in ten. About a quarter of those were measured as diffusivities, which we multiplied by our own heat capacities. For 19 oxide and nitride films the median was 0.8 too, but that range was 0.5 to 1.6, and it predicted the changes between one laboratory's films no better than assuming none. In–Zn and In–Ga–Zn oxides read 0.45 to 0.75, and no oxide of Hf or Zr could be checked. Other temperatures are nearly unchecked, and the cold values can be much lower still, as Si₃N₄'s was at 100 K.", "numerical_tests": "In tests on three to fourteen oxide cells each, other k-points, a higher cutoff or HSE06 moved the value at 300 K by under 2%. Twice the atoms moved Al₂O₃'s by 2%, and SiO₂'s by −1 ± 8%. VASP's force constants, with our own sum, agreed within 3% in two cells.", "cautions": ["Some of these results are doubtful; see the notes after them."], "at_300_k_w_per_m_k": 0.866, "its_standard_error_over_the_cells": 0.02, "by_cell_at_300_k_w_per_m_k": {"1": 0.818, "2": 0.826, "3": 0.91, "4": 0.864, "5": 0.918, "6": 0.861}, "thermal_diffusivity_at_300_k_mm2_per_s": 0.347, "by_temperature_w_per_m_k": {"100 K": 0.402, "150 K": 0.572, "200 K": 0.702, "250 K": 0.797, "300 K": 0.866, "400 K": 0.954, "500 K": 1.0, "600 K": 1.03}, "notes_on_the_results": {"cautions": ["In cell 5, some interpolated modes away from Γ are imaginary, and are left out."]}}, "minimum_thermal_conductivity": {"method": "Cahill and Pohl's formula, for comparison, with the speeds of sound from Voigt's averages of VASP's r²SCAN+rVV10 elastic constants. For those a learned potential proposed how the ions follow a strain.", "known_error": "For about 75 oxides and nitrides, the value at 300 K was a median 1.0 times the measured one, and 0.7 to 1.6 for eight in ten. Such cells' Young's moduli average about a fifth under the measured ones, so the speeds are probably a tenth low.", "longitudinal_and_transverse_speeds_km_per_s": [5.17, 2.68], "at_300_k_w_per_m_k": 0.97, "at_high_temperature_w_per_m_k": 1.1}, "thermodynamics": {"method": "Our harmonic sums over the same r²SCAN+rVV10 modes of our DFT code, at constant volume.", "known_error": "They weren't checked against measurements. They leave out anharmonicity, expansion, the glass transition and the configurational entropy.", "heat_capacity_j_per_g_k": {"100 K": 0.137, "150 K": 0.211, "200 K": 0.27, "250 K": 0.315, "300 K": 0.348, "400 K": 0.391, "500 K": 0.415, "600 K": 0.43}, "vibrational_entropy_at_300_k_j_per_k_and_mole_of_atoms": 18.9, "zero_point_energy_mev_per_atom": 70.9}, "vibrations": {"method": "Our sums over the same harmonic r²SCAN+rVV10 modes and Allen–Feldman diffusivities of our DFT code, with the cells pooled. A participation ratio is 1 where all atoms share a mode's energy equally.", "known_error": "They weren't checked against measurements. In four cells of various glasses, VASP's wavenumbers agreed within about 5 cm⁻¹ (root mean square). So small a cell describes the lowest band poorly, and overstates a localised mode's participation ratio.", "columns": ["per cent of the modes", "their mean diffusivity in mm²/s", "per cent of the conductivity at 300 K", "their mean participation ratio at Γ", "per cent of the infrared intensity at Γ, by the Born charges of every cell"], "by_wavenumber_per_cm": {"0 to 50": [1.4, 0.905, 5.1, 0.14, 0.1], "50 to 100": [6.5, 0.496, 12.5, 0.21, 0.6], "100 to 150": [8.9, 0.4, 13.5, 0.27, 1.5], "150 to 200": [8.4, 0.368, 11.3, 0.34, 3.0], "200 to 250": [8.3, 0.317, 9.2, 0.39, 5.7], "250 to 300": [8.0, 0.308, 8.3, 0.38, 10.0], "300 to 350": [7.3, 0.301, 7.0, 0.4, 11.8], "350 to 400": [7.1, 0.306, 6.5, 0.38, 13.3], "400 to 450": [7.2, 0.311, 6.2, 0.37, 11.7], "450 to 500": [6.8, 0.298, 5.2, 0.35, 10.1], "500 to 550": [6.5, 0.283, 4.3, 0.32, 8.7], "550 to 600": [5.7, 0.278, 3.4, 0.3, 7.6], "600 to 650": [4.2, 0.284, 2.3, 0.29, 5.1], "650 to 700": [3.6, 0.312, 1.9, 0.27, 2.7], "700 to 750": [3.7, 0.3, 1.7, 0.25, 2.7], "750 to 800": [3.2, 0.252, 1.1, 0.19, 2.6], "800 to 850": [1.9, 0.168, 0.4, 0.12, 1.5], "850 to 900": [1.0, 0.093, 0.1, 0.06, 0.8], "900 to 950": [0.4, 0.061, 0.0, 0.03, 0.6]}}, "dielectric_response": {"method": "Perturbation theory in r²SCAN+rVV10 by our DFT code, on a shifted 2×2×2 mesh, with the ions' part from the harmonic modes at Γ. One soft mode can dominate that part in a cell, so these are medians over every cell.", "known_error": "These weren't themselves checked against measurements. In 356 oxide cells both constants were a median 2% above those of a method in VASP, whose static constant erred by about 25% against measured oxides. That one was 1.6 to 1.8 times too high for five of nine films with much La or Zr, and only 0.4 to 0.6 of the four highest measured constants, those of Nb₂O₅, SrTa₂O₆, LaLuO₃ and a bismuth borate.", "electronic_dielectric_constant": 4.35, "static_dielectric_constant": 19.2, "mean_born_charges_e": {"Al": 3.11, "Hf": 5.01, "Nb": 5.57, "O": -2.45, "Zr": 5.13}}, "run_times": ["r²SCAN+rVV10 relaxation, perturbation theory with a field and Allen–Feldman sums in our DFT code, 6 runs (99 to 102 atoms): 666 to 810 s each on 16 vCPUs (AMD EPYC)."]}